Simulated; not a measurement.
{"formula": "SrFe2As2", "space_group": "I4/mmm", "property": "relaxed structure and ground state", "method": {"name": "PBE+D3", "program": "dft", "in_general": "The crystal is relaxed with density functional theory in a plane-wave PAW code, using PBE+D3, with spin. That is PBE, a GGA functional, with the D3(BJ) correction for dispersion forces. DFT starts from a learned potential's guess (PET-MAD or PET-OMat) where that lies near the starting structure, and from the starting structure too where the guess goes far. A few collinear magnetic orders are tried wherever a moment survives, and the relaxation keeps the starting symmetry unless such an order lowers it. All this is at 0 K, for perfectly ordered crystals, without zero-point energy, spin–orbit coupling or a Hubbard U."}, "structure": {"cell": {"a": 3.892, "c": 11.877}, "sites": [["Sr", "2a", 0, 0, 0], ["Fe", "4d", 0, 0.5, 0.25], ["As", "4e", 0, 0, 0.3597]], "relaxed_in": "PBE+D3", "starting_structure": "a measured one from the Crystallography Open Database", "before_relaxation": {"space_group": "I4/mmm", "cell": {"a": 3.924, "c": 12.364}, "sites": [["Sr", "2a", 0, 0, 0], ["Fe", "4d", 0, 0.5, 0.25], ["As", "4e", 0, 0, 0.36]]}}, "values": {"volume_Å3_per_atom": 17.99, "density_g_per_cm3": 6.45, "formation_energy_eV_per_atom": -0.591, "band_gap_eV": 0.0, "magnetic_order": "antiferromagnetic", "net_spin_moment_μB_per_formula_unit": 0.0, "largest_atomic_spin_moment_μB": 1.62}, "measured": ["Measured at 297 K: a = 3.924 Å and c = 12.364 Å (Journal of Physics: Condensed Matter 20, 452201_1, 2008; COD 9016374). The relaxed volume is 5.5% smaller. In the measured cell, the relaxed fractional coordinates put every atom within 0.01 Å of its measured place."], "notes_on_the_results": {"notes": ["Relaxed SrFe₂As₂: space group I4/mmm, 5 atoms in the primitive cell, 17.99 Å³ per atom, 6.45 g/cm³", "Neighbours: Sr has 8 As at 3.22 Å [SrAs₈ cube]. Fe has 4 As at 2.34 Å and 4 Fe at 2.75 Å [FeAs₄ tetrahedron]. As has 4 Fe at 2.34 Å and 4 Sr at 3.22 Å. The shortest Sr–Fe distance is 3.55 Å and Sr–Sr 3.89 Å.", "Formation energy: −0.591 eV per atom, from fcc Sr (space group Fm-3m), ferromagnetic bcc Fe (space group Im-3m) and grey As (space group R-3m).", "Magnetism: antiferromagnetic, with no net moment. Spins are opposed in half of the Fe–Fe pairs at 2.75 Å and in all at 3.89 Å. The moments within atomic spheres, whose radii are about 0.4 of each atom's shortest bond and so grow with it, are Fe ±1.62 μB.", "This is the lowest state found from 21 collinear starts. On one structure close to the final one, rougher runs with fewer k-points give the states these energies in meV per Fe, by the share of Fe–Fe pairs that are opposed: this order (half at 2.75 Å and all at 5.95 Å), −69; half at 2.75 Å and none at 5.95 Å, −58; all at 2.75 Å and all at 5.95 Å (1.2 μB on Fe), −12.1; all at 2.75 Å and none at 5.95 Å (0.9 μB on Fe), −4.0; parallel (0.2 μB on Fe), 0. With each relaxed and with the full k-points, this state lies 29 meV per Fe below the state without moments. The list leaves out further states, from 0.0 up.", "This order strains the crystal by up to 1.0%, which is averaged out in the structure above.", "Band gap (PBE+D3): none, as the valence and conduction bands overlap, by at least 0.20 eV. The density of states at the Fermi level, averaged over about 0.1 eV, is 0.18 per eV per atom."]}, "run_times": {"this_calculation": ["PBE+D3 single point, 28 runs: from 3 s (5 atoms, 392 k-points, light settings) to 15 s (10 atoms, 200 k-points, spin-polarised, light settings) on 4 vCPUs (AMD EPYC), summing to 3.2 min.", "PBE+D3 single point, 3 runs (spin-polarised): from 13 s (20 atoms, 128 k-points, light settings) to 17 s (10 atoms, 640 k-points) on 16 vCPUs (Intel Xeon), summing to 46 s.", "PBE+D3 relaxation, 5 runs (5 atoms, 400 k-points, 6 steps): from 5 s to 10 s (spin-polarised) on 4 vCPUs (AMD EPYC), summing to 44 s.", "PBE+D3 relaxation, 3 runs (10 atoms, 200 k-points, spin-polarised): from 6 s (2 steps) to 17 s (7 steps) on 16 vCPUs, summing to 33 s.", "PBE+D3 single point with band energies, 4 runs (10 atoms, 600 k-points, spin-polarised): from 10 s (bands at 23 k-points) to 44 s (bands at 697 k-points) on 16 vCPUs (AMD EPYC), summing to 1.7 min.", "s-dftd3, D3 dispersion energies at several volumes (5 atoms): 1 s on 4 vCPUs (AMD EPYC).", "Together these used 65 vCPU-minutes."]}}